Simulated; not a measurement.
{"formula": "Nb2VTe4Se2", "space_group": "P3m1", "property": "Bader charges", "method": {"name": "r²SCAN+rVV10, with Bader's analysis of the density", "program": "our DFT code", "known_error": "In our tests on over 100 crystals, our DFT code's and VASP's mean charges of an element differed by 0.01 e in the median, and by about 0.3 e at most, in perchlorates, where our DFT code's match a calculation with all the electrons."}, "notes": ["A Bader charge is not an oxidation state: in a salt it's usually smaller, and in an alloy it also counts how the atoms share the space.", "Our own script averages the atoms' charges, and gives any maximum of the density on a bond between two like atoms of a non-metal or metalloid to those atoms.", "Electrons between the atoms, as in an electride, count as an atom's unless the density has a maximum there.", "The values leave out spin–orbit coupling.", "The remaining notes are on the crystal's structure and ground state.", "Without a U, r²SCAN+rVV10 can turn an insulating sulfide or selenide with moments into a metal, as r²SCAN did GaV₄S₈ in our tests, though most such metals had no gap in HSE06 either.", "r²SCAN+rVV10 can give a metal moments that are too large, or that the real one lacks, and can choose the wrong order."], "caution": "The crystal's structure or ground state is in some doubt; see the notes after the results.", "values": {"mean_charges_e": {"Nb": 1.18, "V": 1.39, "Te": -0.57, "Se": -0.73}, "mean_basin_volumes_Å3": {"Nb": 15.6, "V": 10.9, "Te": 32.7, "Se": 30.0}}, "structure": {"cell": {"a": 3.597, "c": 20.79}, "sites": [["Nb", "1a", 0, 0, 0], ["Nb", "1b", "1/3", "2/3", 0.3426], ["V", "1a", 0, 0, 0.6577], ["Te", "1a", 0, 0, 0.2528], ["Te", "1a", 0, 0, 0.4321], ["Te", "1b", "1/3", "2/3", 0.0898], ["Te", "1b", "1/3", "2/3", 0.9106], ["Se", "1b", "1/3", "2/3", 0.585], ["Se", "1b", "1/3", "2/3", 0.7302]], "relaxed_in": "r²SCAN+rVV10", "starting_structure": "a calculated one from the Alexandria database"}, "ground_state": {"method": "r²SCAN+rVV10", "program": "our DFT code", "energy_above_hull_meV_per_atom": 141, "magnetic_order": "ferromagnetic", "kind_of_order_is_decided_in_this_method": false}, "notes_on_the_results": {"notes": ["The remaining notes are on the crystal's structure and ground state.", "The magnetic order is undecided, since the lowest states are too close to rank with confidence."]}, "run_times": {"this_property": ["Our DFT code, r²SCAN+rVV10 single point with Bader charges (9 atoms, 450 k-points, spin-polarised): 35 s on 16 vCPUs (AMD EPYC)."]}}